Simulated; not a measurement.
{"property": "binding of a point defect to a dislocation", "host": "GaN", "host_structure": "wurtzite", "dislocation": "threading screw (c-type) dislocation", "burgers_vector": "[0001], 5.18 Å long", "line": "[0001]", "form": "a bonding that the learned potential proposed", "defect": "In in place of Ga", "series": ["Substitutes for Ga, and its vacancy, at the threading screw (c-type) dislocation in GaN, by defect", "In in place of Ga at the dislocations of GaN, by dislocation"], "definition": "The defect's energy in the perfect crystal less that at its best place found at the core, each over the same cell without it, so that a positive value means attraction. The defect is defined by the atoms added and removed, and may take any shape. The main value has the Fermi level at the middle of each method's own gap, and on each side the charge that HSE06 makes stable there, among those found. The cores' own bands keep their filling.", "cell": "A periodic cell of 672 atoms, 10.4 Å long along the line, has two straight dislocations of opposite sign. Each lies 18 Å from the nearest other, and the cell was strained to cancel its mean stress, except along the line. One dislocation takes the defect.", "method": "Plane-wave PAW DFT in our DFT code, at 0 K, with no vibrations or spin–orbit coupling. Every run has a cutoff of 330 eV (the middle of its fade, and below the program's default for many elements) and Gaussian smearing of 0.01 eV. r²SCAN relaxed the structures, at its own lattice. The values in HSE06 and a dielectric-dependent r²SCAN hybrid (18.4% exact exchange, which is 1/ε∞ in r²SCAN) are single points on those. Each supercell's energy follows our DFT code's search for lower electronic states, magnetic ones included. The reference is a perfect supercell of 672 atoms with the same length along the line. Forces are under 0.02 eV/Å, at the k-point (¼, ¼, ¼). Charged cells have Kumagai and Oba's correction, with r²SCAN's static permittivity (a mean of 9.9), and the two cells are aligned by the potential at the atoms farthest from the cores. A charge counts only where our own test finds its carriers bound to the defect, and not spread through the cell or along a core. A carrier that only a hybrid's own relaxation would trap is missed.", "search": "At the core the learned potential PET-MAD made 62 relaxations, from unlike sites and from random leaps. At each charge of the main search another learned potential relaxed 42 starts. DFT relaxed 26 structures: the lowest of those and some sites picked for their strain or bonding, and at other charges its own lowest and some with a bond opened. The perfect crystal was searched likewise, with 3 in DFT.", "known_errors": "This kind of calculation missed its small check against measurements. In Si, r²SCAN binds neutral O 44% and neutral B 90% more strongly than measured, and neutral Au 53% more weakly, though measurements average over sites. A weaker check of sites, mostly against images of nitride alloys, passed with 9 of 10: in eight cases in GaN, AlN and diamond (four from one experiment) r²SCAN puts the solute on the observed side of the core, as its size alone would, and in GaN it picks the dislocation that gathers more Al, but not the one that gathers more Mg. Binding energies in other hosts, and the charge levels, are unchecked. In 15 repeats, a cell with 1.8 times the atoms changed r²SCAN's binding by 0.025 eV (3%) on average, and by up to 0.08 eV (20%) for a charged dopant in GaAs. In 5, a longer line changed it by 0.016 eV (1%) on average. In 29 random cases, two searches from different seeds, one twice as wide and neither with exchanges of atoms, gave main values within 0.05 eV in 25. For a vacancy and an interstitial in SiC they differed by 0.6 and 0.7 eV (19 and 66%). In 6 cases the energy at some charge differed by over 0.1 eV, so the other charges and the levels are less sure. On 67 bindings in 14 semiconductors, r²SCAN in VASP differed by 0.024 eV (2%) on average, and at most by 0.18 eV (43%), for Cu in InP. That leaves out five in which VASP ended in another spin state, and those in which it gave no value. In 58 tests of r²SCAN, PBEsol and RPBE on small cells, these settings gave forces within 0.5% of those at 600 eV with the default cores.", "charge": {"at_the_core": 0, "in_the_perfect_crystal": 0}, "binding_energy_eV": {"r²SCAN": 0.68, "HSE06": 0.65, "dielectric-dependent r²SCAN hybrid": 0.68}, "agreement": "All find attraction. They span 0.03 eV, or 4% of their mean size.", "by_charge": {"+2": {"r²SCAN at the core": "leaves holes in a band", "r²SCAN in the perfect crystal": "leaves holes in a band"}, "+1": {"r²SCAN at the core": "leaves holes in a band", "r²SCAN in the perfect crystal": "not calculated"}, "0": {"r²SCAN at the core": "4 N at 2.14–2.24 Å, 0.0 μB", "r²SCAN in the perfect crystal": "4 N at 2.11–2.12 Å, 0.0 μB", "binding_eV": {"r²SCAN": 0.68, "HSE06": 0.65}}, "−1": {"r²SCAN at the core": "4 N + 1 Ga at 2.15–2.65 Å, 1.0 μB, but not stable while the clean core is neutral, so the core itself may hold these carriers", "r²SCAN in the perfect crystal": "not calculated"}, "−2": {"r²SCAN at the core": "5 N + 1 Ga at 2.15–2.62 Å, 0.0 μB, but not stable while the clean core is neutral, so the core itself may hold these carriers", "r²SCAN in the perfect crystal": "leaves electrons in a band"}}, "charge_levels": {"about": "Transitions between the charges that count, in eV above the perfect crystal's valence edge, so with no shallow, hydrogen-like ones. HSE06 has only the charges that r²SCAN makes stable in or near its gap, at the core or in the crystal. The core's are given only within the window in which the clean core stays neutral, as judged by the clean array's bands and by opening a bond to trap two carriers, with like trials of one.", "r²SCAN": {"crystal's_gap": 2.37, "in_the_perfect_crystal": "none found", "window": [1.02, 2.25], "at_the_core": "none found", "binding_eV_with_the_Fermi_level_at_the_window's_ends": [0.68, 0.68]}, "HSE06": {"crystal's_gap": 3.21, "in_the_perfect_crystal": "none found", "window": [1.36, 3.07], "at_the_core": "none found", "binding_eV_with_the_Fermi_level_at_the_window's_ends": [0.65, 0.65]}}, "by_place": {"about": "r²SCAN's binding at each unlike place that it relaxed, with the charge 0 there and in the perfect crystal.", "columns": ["x from the core's middle (Å)", "y", "the clean site's volume (% over the crystal's)", "nearest atoms", "binding (eV)"], "rows": [[1.8, 1.9, 2.4, "4 N at 2.14–2.24 Å", 0.68], [0.2, -2.3, 4.3, "4 N at 2.13–2.19 Å", 0.62], [-2.8, -0.5, 0.9, "4 N at 2.13–2.22 Å", 0.48], [1.9, 0.3, -2.9, "4 N + 1 Ga at 2.10–2.61 Å", 0.02], [-10.8, -8.9, 0.0, "4 N at 2.11–2.12 Å", 0.0, "between the dislocations"], [0.3, -0.9, 9.0, "3 N + 1 Ga at 2.09–2.37 Å", -0.11], [1.9, -3.5, -3.5, "4 N at 2.07–2.11 Å", -0.25]]}, "structures_in_r²SCAN": {"about": "Of the main states. Atoms are given in Å from the guest, with z along the line, and at the core y normal to {1-100}. The crystal's nearest neighbours are 1.95 Å apart. A Löwdin charge depends on its basis, and suits only a comparison of the two places.", "clean_core": {"period_ang": 5.18, "in_5.18_ang_of_line": {"rings_of_3_4_5_or_7_atoms": {"4": 2, "7": 12}, "atoms_without_their_four_usual_neighbours": {"Ga bonded to 1 Ga and 3 N": 2, "N bonded to 3 Ga and 1 N": 2}}, "shortest_and_longest_bonds_ang": {"Ga–N": [1.88, 2.18], "Ga–Ga": [2.25, 2.25], "N–N": [1.48, 1.48]}, "least_and_greatest_bond_angle_deg": [73, 135]}, "at_the_core": {"ang_from_the_core's_middle": 2.6, "clean_site's_Voronoi_volume_percent_over_the_crystal's": 2.4, "clean_site's_neighbours": {"N": 4}, "electron's_potential_energy_at_the_clean_site_over_the_far_atoms'_eV": -0.43, "nearest_atoms": "4 N at 2.14–2.24 Å", "ang_off_its_site": 0.2, "host_atoms_that_moved_over_0.3_bonds": 0, "Lowdin_charge_e": 1.0, "moment_added_to_the_cell_muB": 0.0, "atoms": ["In 0.00 0.00 0.00", "N 1.67 1.20 -0.59", "N -1.77 1.20 0.13", "N 0.09 -1.84 -1.21", "N -0.04 0.40 2.20", "Ga 0.15 -1.49 2.23", "Ga -1.69 1.21 -1.82", "N 0.02 0.33 -3.07", "N 1.62 -2.40 1.30", "Ga 1.69 -2.63 -0.69", "N -1.68 -2.30 1.48", "Ga 1.67 1.15 -2.54", "Ga 3.26 0.21 -0.18", "Ga 1.63 1.16 2.68", "Ga 1.65 2.96 0.29", "Ga -3.14 0.26 1.31", "Ga -1.53 2.99 0.79", "Ga 0.13 -1.56 -3.12"]}, "in_the_perfect_crystal": {"nearest_atoms": "4 N at 2.11–2.12 Å", "ang_off_its_site": 0.01, "host_atoms_that_moved_over_0.3_bonds": 0, "Lowdin_charge_e": 0.99, "moment_added_to_the_cell_muB": 0.0, "relaxation_volume_from_the_cell's_pressure_ang3": 7.5, "atoms": ["In 0.00 0.00 0.00", "N -1.73 -1.00 -0.68", "N 1.73 -1.00 -0.68", "N 0.00 2.00 -0.68", "N 0.00 0.00 2.12", "N 0.00 0.00 -3.20", "Ga 1.62 -0.93 -2.61", "Ga -1.62 -0.93 -2.61", "Ga 0.00 1.87 -2.61", "Ga -1.61 -0.93 2.64", "Ga 1.61 -0.93 2.64", "Ga 1.62 -2.79 0.01", "Ga 0.00 1.86 2.64", "Ga -1.62 -2.79 0.01", "Ga 3.23 -0.01 0.01", "Ga -3.23 -0.01 0.01", "Ga -1.61 2.80 0.01", "Ga 1.61 2.80 0.01"]}}, "run_times": ["r²SCAN relaxation of the host alone in the dipole's cell, with a search for lower electronic states, in our DFT code (672 atoms): 733 s on 32 vCPUs (AMD EPYC).", "a search of a defect's sites and shapes, with the learned potential PET-MAD, 2 runs (672 atoms): 145 to 297 s each on 16 vCPUs (AMD EPYC, Intel Xeon).", "r²SCAN relaxation of the defect in the dipole's cell, with a search for lower electronic states, in our DFT code, 25 runs (672 atoms): 697 to 10,416 s each on 32 vCPUs (AMD EPYC).", "relaxations with a learned potential, and not DFT, 8 runs (672 atoms): 5 to 18 s each on one shared H100.", "r²SCAN relaxation of the defect in the dipole's cell, with a search for lower electronic states, in our DFT code (672 atoms): 229 s on one H100.", "r²SCAN relaxation of the host after the guest has left, in the dipole's cell, with a search for lower electronic states, in our DFT code (672 atoms): 1,685 s on 32 vCPUs (AMD EPYC).", "HSE06 single point of the defect in the dipole's cell, with a search for lower electronic states, in our DFT code, 2 runs (672 atoms): 89 to 91 s each on one H100.", "HSE06 single point of the host alone in the dipole's cell, with a search for lower electronic states, in our DFT code (672 atoms): 83 s on one H200.", "r²SCAN relaxation of carriers that the clean core traps, in the dipole's cell, with a search for lower electronic states, in our DFT code, 8 runs (672 atoms): 875 to 9,835 s each on 32 vCPUs (AMD EPYC, AMD EPYC 9755, Intel Xeon).", "HSE06 single point of carriers that the clean core traps, in the dipole's cell, with a search for lower electronic states, in our DFT code (672 atoms): 83 s on one H200.", "HSE06 single point of carriers that the clean core traps, in the dipole's cell, with a search for lower electronic states, in our DFT code, which lacked memory, which ended unfinished, 2 runs: 1,740 to 2,451 s each on 60 vCPUs (AMD EPYC).", "HSE06 single point of carriers that the clean core traps, in the dipole's cell, with a search for lower electronic states, in our DFT code, 2 runs (672 atoms): 4,085 to 4,305 s each on 32 vCPUs (Intel Xeon).", "dielectric-dependent r²SCAN hybrid single point of the defect in the dipole's cell, with a search for lower electronic states, in our DFT code (672 atoms): 108 s on one H100.", "dielectric-dependent r²SCAN hybrid single point of the host alone in the dipole's cell, with a search for lower electronic states, in our DFT code (672 atoms): 111 s on one H100.", "r²SCAN relaxation of the host alone in the perfect supercell, with a search for lower electronic states, in our DFT code (672 atoms): 531 s on 32 vCPUs (AMD EPYC).", "r²SCAN relaxation of the defect in the perfect supercell, with a search for lower electronic states, in our DFT code, 3 runs (672 atoms): 632 to 759 s each on 32 vCPUs (AMD EPYC).", "HSE06 single point of the defect in the perfect supercell, with a search for lower electronic states, in our DFT code (672 atoms): 79 s on one H200.", "HSE06 single point of the host alone in the perfect supercell, with a search for lower electronic states, in our DFT code (672 atoms): 81 s on one H100.", "dielectric-dependent r²SCAN hybrid single point of the defect in the perfect supercell, with a search for lower electronic states, in our DFT code (672 atoms): 107 s on one H200.", "dielectric-dependent r²SCAN hybrid single point of the host alone in the perfect supercell, with a search for lower electronic states, in our DFT code (672 atoms): 99 s on one H200."]}